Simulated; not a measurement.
{"formula": "NaZn2GaSe4", "space_group": "I-42m", "property": "orbital make-up of the electronic states", "method": {"name": "r²SCAN+rVV10, with Löwdin's projections of the states", "program": "our DFT code", "known_error": "In our tests on 61 crystals, our DFT code and VASP agreed within 0.05 eV on a centre and 1 point on a share nine times in ten, but another choice of orbitals often changes a share by 10 to 60% of itself, and typically moves a centre by 0.1 eV, or by 0.3 for an early metal's d and 0.7 for a metal's p."}, "notes": ["Our DFT code projects the states on free atoms' orbitals, made orthogonal by Löwdin's method, and our own script averages over energy, so counts and shares are approximate.", "A shell's centre is the mean energy of the middle 80% of its filled states, over all its element's atoms, and its marks are the means around their 10% and 90% points. Its count includes its share of the bonds, so a formally empty shell has one too.", "In our tests against measurement (in arXiv:1505.05245 and arXiv:2007.11150), r²SCAN put the d states of Zn and Cd 1.6 to 3.2 eV too high.", "Energies are from the valence-band top, and states are counted down to −17 eV. A shell may have gaps between its marks, so its centre is a mean and needn't be a level. Weight in a distant band can pull a mark far out, and the centre too.", "The shares of the highest filled and the lowest empty state are means over any states that are degenerate with them. Those within 0.3 eV can differ, since a flatter band nearby can outweigh that state.", "These states are calculated without spin–orbit coupling, which would split Se 4p.", "The remaining notes are on the crystal's structure and ground state.", "The gap in r²SCAN+rVV10 is typically 20 to 30% too narrow, by our tests."], "caution": "Some of these results are doubtful; see the notes after them.", "structure": {"cell": {"a": 5.969, "c": 10.908}, "sites": [["Na", "2a", 0, 0, 0], ["Zn", "4d", 0, 0.5, 0.25], ["Ga", "2b", 0, 0, 0.5], ["Se", "8i", 0.2269, 0.2269, 0.3673]], "relaxed_in": "r²SCAN+rVV10", "starting_structure": "a calculated one, made by putting other elements into a structure from the Materials Project or the Crystallography Open Database and relaxing it with the learned potential PET-OMat"}, "values": {"filled_shells": {"Zn 3d": {"electrons_per_atom": 10.0, "centre_eV": -6.26, "lower_mark_eV": -6.5, "upper_mark_eV": -5.9}, "Ga 4s": {"electrons_per_atom": 1.0, "centre_eV": -7.21, "lower_mark_eV": -13.0, "upper_mark_eV": -4.4}, "Ga 4p": {"electrons_per_atom": 1.7, "centre_eV": null, "lower_mark_eV": null, "upper_mark_eV": -1.5}, "Se 4p": {"electrons_per_atom": 4.9, "centre_eV": -2.01, "lower_mark_eV": -5.0, "upper_mark_eV": -0.4}}, "shares_within_0.3_eV_of_the_valence_band_top_percent": {"Se 4p": 95, "Zn 3d": 3, "the rest": 2}, "shares_within_0.3_eV_of_the_conduction_band_bottom_percent": {"Se 4p": 14, "Ga 4s": 8, "the rest": 77}, "shares_of_the_highest_filled_state_percent": {"Se 4p": 94, "Zn 3d": 4, "Ga 4p": 1, "the rest": 2}, "shares_of_the_lowest_empty_state_percent": {"Ga 4s": 9, "Se 4p": 8, "the rest": 84}}, "ground_state": {"method": "r²SCAN+rVV10", "program": "our DFT code", "energy_above_hull_meV_per_atom": 54, "magnetic_order": "none"}, "notes_on_the_results": {"notes": ["Part of Ga 4p lies far down, among the s bands, which pull its lower mark down to −12.3 eV, and can pull its centre too, which comes out at −5.60 eV, so neither is given as a value.", "The rest of the states lies in shells that aren't named, such as most elements' outer s, or in no orbital, as between the atoms. At the conduction-band bottom it is so large that the named shells are a poor description. Most metals' empty p shells aren't projected on, so their neighbours' counts and shares take in part of that weight."]}, "run_times": {"this_property": ["Our DFT code, r²SCAN+rVV10 single point with density of states (8 atoms, 5×5×5 k-mesh, 11×11×11 k-mesh for the density of states): 10 s on 16 vCPUs (AMD EPYC)."]}}